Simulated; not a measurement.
{"formula": "La2PdAl", "space_group": "P4/mmm", "property": "electric field gradients and quadrupole couplings", "method": {"name": "r²SCAN", "program": "our DFT code", "known_error": "In our tests on 74 crystals, 83 quadrupole couplings of various elements lay typically 10% from the measured ones, and within 25% four times in five, though small ones can be far off."}, "notes": ["The gradients are for atoms at rest. Vzz is the tensor's principal value of largest size. A coupling is the size of eQVzz/h, for the isotope's tabulated quadrupole moment Q (Stone, IAEA, INDC(NDS)-0833, 2021).", "The gradient at Pd is what is left of large parts that cancel. In our repeats of gradients over 0.3 × 10²¹ V/m² that passed our other checks, our DFT code's and VASP's sizes differed by over a quarter at 3 of 36 sites of Pd and 12 of 55 of Pt."], "caution": "Some of these results are doubtful; see the notes after them.", "values": {"sites": {"La": {"Vzz_1e21_V_per_m2": -0.8, "asymmetry": 0.0, "isotope": "139La", "quadrupole_coupling_size_MHz": 4.0, "highest_NQR_line_MHz": 0.858}, "Pd": {"Vzz_1e21_V_per_m2": -0.71, "asymmetry": 0.0, "isotope": "105Pd", "quadrupole_coupling_size_MHz": 11.3, "highest_NQR_line_MHz": 3.38}, "Al": {"Vzz_1e21_V_per_m2": -1.49, "asymmetry": 0.0, "Vzz_axis": "along c", "isotope": "27Al", "quadrupole_coupling_size_MHz": 5.28, "highest_NQR_line_MHz": 1.58}}}, "structure": {"cell": {"a": 3.684, "c": 7.733}, "sites": [["La", "2g", 0, 0, 0.2346], ["Pd", "1c", 0.5, 0.5, 0], ["Al", "1d", 0.5, 0.5, 0.5]], "relaxed_in": "r²SCAN", "starting_structure": "a calculated one from the Alexandria database"}, "ground_state": {"method": "r²SCAN", "program": "our DFT code", "energy_above_hull_meV_per_atom": 99, "magnetic_order": "none"}, "notes_on_the_results": {"notes": ["By Löwdin's projections, Al's p orbital along the axis of Vzz holds 0.80 electrons, and the two across it 0.68 each on average. These counts move charge from anions to cations, so they compare only between sites with like neighbours, and to about 0.03 electron. In our tests an imbalance of under 0.2 electron followed the gradient poorly.", "At La and Pd, a coarser mesh of k-points may change the gradient by up to a quarter, or by 0.04 × 10²¹ V/m² where it is small."]}, "run_times": {"this_property": ["Our DFT code, r²SCAN single point with electric field gradients (4 atoms, 9,680 k-points): 8 s on 16 vCPUs (AMD EPYC).", "Our DFT code, r²SCAN single point with electric field gradients (4 atoms, 3,584 k-points): 14 s on 4 vCPUs (AMD EPYC).", "Our DFT code, r²SCAN single point (4 atoms, 1,944 k-points): 14 s on 4 vCPUs (AMD EPYC).", "Together these used 4.0 vCPU-minutes."]}}